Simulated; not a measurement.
{"property": "segregation of a dopant, solute or vacancy to a planar fault", "host": "Si", "host_structure": "diamond-cubic", "fault": "intrinsic stacking fault on (1 1 1)", "guest": "Sb on a site of Si, neutral, with its carrier, as in a heavily doped crystal", "series": ["Guests on sites of Si at the intrinsic stacking fault on (1 1 1) in diamond-cubic Si"], "definition": "A segregation energy is that of the cell with the guest at a site, less that with it at the reference, 12.2 Å from the fault's middle. A negative one means that the fault binds the guest. The record is for this charge alone, which needn't be the stable one. The dopant's carrier stays in the cell, at 2.6×10²⁰ per cm³, so a shallow one stands for a heavily doped crystal, and not for a lone neutral dopant.", "method": "r²SCAN in VASP 6.6.1, with plane waves and PAW, in a fixed periodic cell of 192 sites, in which the faults lie 25 Å apart and the guest 13.3 Å from its images. The learned potential PET-MAD, which knows no charge, relaxed 24 starts, with the guest or its neighbours pushed off each site. r²SCAN relaxed every atom, from each ideal site, shaken and without symmetry. It took the PAW files Si and Sb_GW, and our own optimiser moved the atoms. Any Bader charges are critic2's, on VASP's grid, and any moments are within the PAW spheres. The plane waves had a cutoff of 350 eV, with Gaussian smearing of 0.05 eV, and energies are taken to zero width. It was relaxed on 3×3×1 k-points, and its energy is on 5×5×2. Each final structure was run with and without spin, on the coarser mesh, unless it had closed shells and a gap of over 0.4 eV, and the lower state kept. HSE06 and PBEsol repeated the main sites as single points on r²SCAN's structures, at 350 and 350 eV. The structures were scaled by 0.999 for PBEsol, which brings the pure host to that functional's own volume. HSE06 began from r²SCAN's spin, at the one k-point (¼, ¼, ¼) and with a coarser grid for the orbitals, and its energies add r²SCAN's change from those to its own mesh and grid. There is no spin–orbit coupling, and no vibration or temperature. Neighbours are listed out to 2.87 Å, or to 1.22 times the nearest one's distance if that is more. The clean fault's and the perfect crystal's values are from smaller cells, with their own meshes and cutoffs.", "known_errors": "No segregation energy has been checked against a measurement. Wider or longer cells moved ten guests' energies by 0.003 eV (3%) on average, and at most by 0.019. A search with about three times the starts, and harder shakes, changed one of 32 cases drawn at random by over 0.01 eV: an interstitial H, by 0.08. None of those guests had a lone pair. Any checks and tests that are quoted were made in another program, our DFT code, on like cells. On 33 cases in semiconductors, the two programs' segregation energies differed on average by 0.005 eV (2%) in r²SCAN and 0.004 (2%) in HSE06, and at most by 0.04 of 1.5 eV.", "doubts": ["Some of these results are doubtful; see the notes after them."], "segregation_energy_on_the_site_nearest_the_fault's_middle_eV": {"r2SCAN": -0.069, "HSE06": -0.063, "PBEsol": -0.061}, "agreement": "The methods agree on the sign. They span 0.008, or 12% of their mean size.", "sites": [{"height_ang": -0.4, "segregation_energy_eV": {"r2SCAN": -0.069, "HSE06": -0.063, "PBEsol": -0.061}, "r2SCAN": {"without_the_guest": {"stacking": "hexagonal", "neighbours_ang": "3 Si at 2.358, 1 Si at 2.372"}, "neighbours_ang": "3 Si at 2.565, 1 Si at 2.576", "move_off_the_site_ang": 0.0, "bader_charge_e": -0.4, "segregation_on_the_coarser_mesh_eV": -0.099}}, {"height_ang": -2.77, "segregation_energy_eV": {"r2SCAN": -0.036, "HSE06": -0.032, "PBEsol": -0.033}, "r2SCAN": {"without_the_guest": {"stacking": "hexagonal", "neighbours_ang": "3 Si at 2.357, 1 Si at 2.372"}, "neighbours_ang": "3 Si at 2.562, 1 Si at 2.571", "move_off_the_site_ang": 0.0, "bader_charge_e": -0.4, "segregation_on_the_coarser_mesh_eV": -0.068}}, {"height_ang": -3.56, "segregation_energy_eV": {"r2SCAN": -0.017}, "r2SCAN": {"without_the_guest": {"stacking": "cubic", "neighbours_ang": "4 Si at 2.356"}, "neighbours_ang": "4 Si at 2.563", "move_off_the_site_ang": 0.0, "bader_charge_e": -0.4, "segregation_on_the_coarser_mesh_eV": -0.038}}, {"height_ang": -5.91, "segregation_energy_eV": {"r2SCAN": 0.006}, "r2SCAN": {"without_the_guest": {"stacking": "cubic", "neighbours_ang": "4 Si at 2.355"}, "neighbours_ang": "4 Si at 2.560", "move_off_the_site_ang": 0.0, "bader_charge_e": -0.4, "segregation_on_the_coarser_mesh_eV": -0.011}}, {"height_ang": -9.84, "segregation_energy_eV": {"r2SCAN": -0.001}, "r2SCAN": {"without_the_guest": {"stacking": "cubic", "neighbours_ang": "4 Si at 2.355"}, "neighbours_ang": "4 Si at 2.562", "move_off_the_site_ang": 0.0, "bader_charge_e": -0.4, "segregation_on_the_coarser_mesh_eV": -0.003}}, {"height_ang": -12.19, "role": "the reference", "stands_at_eV": 0.0, "r2SCAN": {"without_the_guest": {"stacking": "cubic", "neighbours_ang": "4 Si at 2.355"}, "neighbours_ang": "4 Si at 2.562", "move_off_the_site_ang": 0.0, "bader_charge_e": -0.4}}], "relaxation_volume_at_the_reference_from_the_cell's_pressure_r2SCAN_ang3": 9.5, "clean_fault_r2SCAN": {"energy_mJ_per_m2": 55.2, "expansion_along_the_normal_ang": 0.042, "volume_for_each_site_ang3": 20.16}, "perfect_crystal_r2SCAN": {"space_group": "Fd-3m (227)", "unstrained_cell_to_which_the_indices_refer": {"a_ang": 5.44, "b_ang": 5.44, "c_ang": 5.44, "alpha": 90.0, "beta": 90.0, "gamma": 90.0}, "bulk_modulus_at_fixed_shape_and_sites_GPa": 98, "unstrained_gap_on_its_own_denser_mesh_eV": 0.78}, "structures_r2SCAN": {"about": "The atoms are those nearest the guest, in Å from it, with z along the fault's normal.", "cell_ang": [[11.54, -6.663, 0.0], [0.0, 13.325, 0.0], [0.0, 0.0, 25.168]], "at_a_height_of_-0.4_ang": ["Sb 0.000 0.000 0.000", "Si 2.094 1.208 0.859", "Si 0.001 -2.417 0.859", "Si -2.093 1.209 0.859", "Si 0.001 0.000 -2.576", "Si -1.955 -3.370 -0.003", "Si -3.896 -0.010 -0.003", "Si -1.939 3.380 -0.003", "Si 1.940 3.379 -0.002", "Si 3.897 -0.010 -0.002", "Si 1.957 -3.370 -0.003", "Si 0.000 -2.260 -3.187", "Si -1.957 1.130 -3.187", "Si 1.958 1.130 -3.188", "Si -1.944 1.123 3.213", "Si 1.945 1.123 3.212", "Si 0.001 -2.246 3.213", "Si 0.001 0.000 3.939"], "at_the_reference": ["Sb 0.000 0.000 0.000", "Si 0.000 -2.415 -0.853", "Si 2.092 1.208 -0.853", "Si -2.091 1.208 -0.855", "Si 0.000 0.000 2.563", "Si -1.956 -3.366 0.009", "Si -3.893 -0.010 0.009", "Si 1.938 3.377 0.009", "Si 3.894 -0.010 0.009", "Si 1.956 -3.367 0.009", "Si -1.938 3.377 0.009", "Si 1.939 1.120 -3.190", "Si 0.000 -2.239 -3.190", "Si -1.958 -1.129 3.176", "Si 1.958 -1.130 3.176", "Si 0.000 2.261 3.176", "Si -1.940 1.120 -3.191"]}, "notes_on_the_results": {"doubts": ["In HSE06 a structure had a closed gap at its one k-point.", "On annealing, donors are measured to lower this fault's energy, and acceptors to leave it unchanged. Like calculations in our DFT code partly miss that: they bind P, As and Sb with their electrons, but also B and Ga with their holes, and they repel ionised P."]}, "run_times": ["r²SCAN relaxation of the perfect crystal, in VASP (2 atoms): 40 s on 16 vCPUs (AMD EPYC).", "r²SCAN relaxation of a fault, with single points of it and of the perfect crystal, in VASP (16 atoms): 158 s on 32 vCPUs (AMD EPYC).", "a search of a guest's sites and forms on the learned potential PET-MAD (192 atoms): 76 s on 16 vCPUs (Intel Xeon).", "r²SCAN runs of the wide cell without a guest, in VASP, 2 runs (192 atoms): 1,601 to 3,780 s each on 32 vCPUs (AMD EPYC).", "r²SCAN relaxation and single point of a guest at one site, in VASP, 6 runs (192 atoms): 6,887 to 11,998 s each on 32 vCPUs (AMD EPYC, Intel Xeon).", "HSE06 single points on r²SCAN's structures, in VASP, 3 runs (192 atoms): 1,027 to 1,223 s each on 32 vCPUs (AMD EPYC, Intel Xeon).", "PBEsol search for the perfect crystal's volume, in VASP (2 atoms): 10 s on 16 vCPUs (Intel Xeon).", "PBEsol single points on r²SCAN's structures, in VASP, 3 runs (192 atoms): 3,410 to 4,841 s each on 32 vCPUs (AMD EPYC, Intel Xeon)."]}